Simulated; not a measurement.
{"formula": "Tl2SrMgF6", "space_group": "C2/m", "property": "refractive index and optical absorption", "method": {"name": "r²SCAN by independent particles, moved to HSE06's gap, without excitons, local fields, phonons or spin–orbit coupling", "program": "dft", "known_error": "In our tests on 54 crystals with direct gaps over 1.2 eV, it missed the refractive index measured below the gap by 3% on average, while Abbe numbers were about a quarter too high, and absorption near the edge was often only half the measured."}, "notes": ["If p, d or f levels of Tl form a band edge, spin–orbit coupling mixes them, which can shrink the spread between polarisations.", "The onsets share the error of HSE06's gap. In our tests on ten halides of Tl or Pb, HSE06 without spin–orbit coupling missed the measured gap by 0.3 eV on average, either way.", "In our tests on five halides of Tl or Pb, HSE06's gap with the coupling was 0.4 to 1.0 eV narrower than the measured one.", "Coordinates of k are in the reciprocal axes of the conventional cell.", "The remaining notes are on the crystal's structure and ground state.", "Without spin–orbit coupling, the gap in r²SCAN of a halide of Tl or Pb is typically about 10% too narrow.", "With spin–orbit coupling a gap in r²SCAN is usually too narrow, so it needn't be nearer the real one than the gap without."], "caution": "Some of these results are doubtful; see the notes after them.", "structure": {"cell": {"a": 10.551, "b": 6.051, "c": 6.279, "beta": 124.53}, "sites": [["Tl", "4i", 0.2398, 0, 0.7279], ["Sr", "2a", 0, 0, 0], ["Mg", "2d", 0, 0.5, 0.5], ["F", "4i", 0.2736, 0, 0.2324], ["F", "8j", 0.0292, 0.2646, 0.3081]], "relaxed_in": "r²SCAN", "starting_structure": "a calculated one from the Alexandria database"}, "values": {"refractive_index_at_long_wavelengths": 1.71, "electronic_permittivity": 2.93, "refractive_index_at_589_nm": 1.74, "birefringence_at_long_wavelengths": 0.006, "birefringence_at_589_nm": 0.007, "abbe_number": 35, "onset_of_direct_absorption_at_1_per_μm_eV": 5.47, "onset_above_band_gap_eV": 0.03, "onset_of_direct_absorption_at_10_per_μm_eV": 5.73, "direct_absorption_at_589_nm_per_μm": 0, "efficiency_of_an_ideal_solar_cell_0.5_μm_thick_by_direct_absorption_percent": 0.0}, "ground_state": {"method": "r²SCAN", "program": "dft", "energy_above_hull_meV_per_atom": 45, "magnetic_order": "none"}, "notes_on_the_results": {"notes": ["Every transition is moved up by 0.76 eV, which makes the least direct gap 5.46 eV, as in HSE06. That is also its band gap, to within 0.02 eV.", "The transition across r²SCAN's least direct gap, at the zone-boundary point k = (1, 0, 0), is allowed: its Kane energy 2|p|²/m is 3.75 eV, as a mean over polarisations.", "Some polarisation reaches 1 per μm at 5.46 eV, and at 5.61 eV all of them do, a spread of 0.16 eV. The first polarisation lies perpendicular to the bc plane and the last along c, 90° apart.", "Up to 12 eV, the mean ε₂, smoothed by 0.1 eV, has peaks of 5.0 at 8.3 eV and 1.9 at 10.5 eV.", "Spin–orbit coupling, which is left out, narrows the least direct gap by 0.22 eV, and may move the onsets by as much."]}, "run_times": {"this_property": ["HSE06 single point with band energies, 2 runs (10 atoms, 3×3×3 k-mesh): 9 s (bands at 5 k-points) and 11 s (bands at 1 k-point) on 16 vCPUs (Intel Xeon).", "r²SCAN single point with independent-particle optics (10 atoms, 5×5×5 k-mesh, 84 bands, k·p interpolation between the k-points): 55 s on 4 vCPUs (Intel Xeon).", "r²SCAN single point with independent-particle optics (10 atoms, 5×5×5 k-mesh, 1 k-point for the optics, 27 empty bands): 21 s on 4 vCPUs (Intel Xeon).", "Together these used 10 vCPU-minutes."]}}